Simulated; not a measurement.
{"formula": "ScHfPd4", "space_group": "C2/m", "property": "orbital make-up of the electronic states", "method": {"name": "r²SCAN, with Löwdin's projections of the states", "program": "our DFT code", "known_error": "In our tests on 61 crystals, our DFT code and VASP agreed within 0.05 eV on a centre and 1 point on a share nine times in ten, but another choice of orbitals often changes a share by 10 to 60% of itself, and typically moves a centre by 0.1 eV, or by 0.3 for an early metal's d and 0.7 for a metal's p."}, "notes": ["Our DFT code projects the states on free atoms' orbitals, made orthogonal by Löwdin's method, and our own script averages over energy, so counts and shares are approximate.", "A shell's centre is the mean energy of the middle 80% of its filled states, over all its element's atoms, and its marks are the means around their 10% and 90% points. Its count includes its share of the bonds, so a formally empty shell has one too.", "Energies are from the Fermi level, and states are counted down to −12 eV, or −17 for Sc 3d and Hf 5d. A shell may have gaps between its marks, so its centre is a mean and needn't be a level. Weight in a distant band can pull a mark far out, and the centre too.", "Densities of states are of both spins, and are converged to about 5%, except beside narrow peaks and in dips. Those at the Fermi level are averaged over about 0.1 eV, so beside a steep edge they take in its tail.", "The rest of the states lies in shells that aren't named, such as most elements' outer s, or in no orbital, as between the atoms. Most metals' empty p shells aren't projected on, so their neighbours' counts and shares take in part of that weight.", "The d shell of Sc is wide enough to take in part of the neighbours' states, so its weight in the filled states and at the Fermi level can be too high.", "These states are calculated without spin–orbit coupling, which would split Hf 5d."], "structure": {"cell": {"a": 9.477, "b": 3.414, "c": 6.658, "beta": 110.61}, "sites": [["Sc", "2a", 0, 0, 0], ["Hf", "2c", 0, 0, 0.5], ["Pd", "4i", 0.3391, 0, 0.1725], ["Pd", "4i", 0.3391, 0, 0.6659]], "relaxed_in": "r²SCAN", "starting_structure": "a calculated one from the Alexandria database"}, "values": {"filled_shells": {"Sc 3d": {"electrons_per_atom": 1.7, "centre_eV": -2.34, "lower_mark_eV": -4.5, "upper_mark_eV": -0.2}, "Hf 5d": {"electrons_per_atom": 2.8, "centre_eV": -2.78, "lower_mark_eV": -4.7, "upper_mark_eV": -0.3}, "Pd 4d": {"electrons_per_atom": 9.3, "centre_eV": -3.05, "lower_mark_eV": -4.5, "upper_mark_eV": -1.5}}, "states_at_the_fermi_level_per_eV_per_atom": 0.58, "mean_states_per_eV_per_atom_in_ranges_from_the_fermi_level": {"−1.5 to 0 eV": 0.7, "−0.3 to 0 eV": 0.59, "0 to 0.3 eV": 0.59, "0 to 1.5 eV": 0.42}, "shares_at_the_fermi_level_percent": {"Hf 5d": 26, "Sc 3d": 21, "Pd 4d": 20, "the rest": 32}, "states_at_the_fermi_level_per_eV_per_atom_of_its_element": {"Sc 3d": 0.73, "Hf 5d": 0.91, "Pd 4d": 0.18}}, "ground_state": {"method": "r²SCAN", "program": "our DFT code", "energy_above_hull_meV_per_atom": 86, "magnetic_order": "none"}, "notes_on_the_results": {"notes": ["Within 1.5 eV of the Fermi level the density of states, per eV and atom and averaged over about 0.1 eV, is highest (1.60) at the lower end of that range. Within 1.5 eV of the Fermi level it is lowest (0.30) at +0.80 eV."]}, "run_times": {"this_property": ["Our DFT code, r²SCAN single point with density of states (6 atoms, 726 k-points, 4,851-point k-mesh for the density of states): 28 s on 16 vCPUs (AMD EPYC)."]}}